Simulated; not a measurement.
{"step": "CH3NH2* → CH2NH2* + H*", "face": "TiSi(210)", "about": "Part of a network of reactions for the thermal atomic layer deposition of TiSi on itself. The slab was cut from the crystal at rev-vdW-DF2's lattice (a = 6.520, b = 3.632, c = 4.994 Å), and is 8.2 Å thick, with its lowest 56% of atoms held and Si outermost. In rev-vdW-DF2 it had the lowest surface energy of 38 endings of 9 low-index faces that aren't polar, each in its smallest cell, at chemical potentials midway between those of the film's equilibria with its two neighbouring solids. In rev-vdW-DF2's tests of this slab with Cl, CO and an adatom, a finer k-mesh than the energies' moved an energy of adsorption by up to 0.005 eV (0.3%), a wider cell (where the site was the same) by 0.006 eV (0.4%), and more held layers by 0.03 eV (1.6%), where the percentages are of those energies' mean size.", "method": "Plane-wave PAW DFT in our DFT code. rev-vdW-DF2 made the structures and vibrations, from starts that learned potentials proposed, and r²SCAN+rVV10, optB88-vdW and RPBE are single points on those structures. optB88-vdW is close kin to rev-vdW-DF2, so their agreement shows little, and RPBE has no dispersion, so it binds large fragments too weakly. A star marks what is adsorbed. Each fragment is alone in its cell on a clean face, where a film that grows is crowded and rough. Energies are electronic, with no zero-point energy unless they say so. The slab is Ti32Si32, with its lowest 36 atoms held, in a cell of 0.97 nm² by 25 Å, with a dipole correction. Its k-mesh is 2×2 shifted for structures and 3×3 shifted for energies, which are extrapolated from a Gaussian smearing of 0.2 eV. Each energy had a search for lower electronic states. rev-vdW-DF2's also tested for a magnet, and the other methods have spin only where it found one. Wavenumbers are with the slab held still, so by the reduced mass the stretch of a bond to one of its atoms is too low, by up to about half where that atom is much the lighter. Reactants and products are each at their lowest found, and apart, from runs that aren't among those timed here. Free molecules and solids were relaxed in rev-vdW-DF2 too, in cells and meshes of their own, and each method has one cutoff for them and the slab. Atoms count as bonded within 1.22 times the sum of their covalent radii plus 0.1 Å, and hollows of different stacking aren't told apart.", "search": "The learned potential PET-MAD began 18 scans and 40 guesses with the bonds half made, and refined the lowest, which it also tried at 24 other places. Another learned potential climbed from 32 copies of the lowest tops. DFT tried 3 of the lowest paths, and a lower one may exist. Moves between sites and conformers are taken to be faster than the step. One calculator jumped between all these structures, which is the likely cause of any warning on its trajectory's energy.", "known_errors": ["Against 15 barriers of small molecules on Ru, Rh, Ir and NiAl, derived from measurements (three are those of functionals that match molecular beams, one of them RPBE), the mean absolute error was 0.41 eV (46% of the mean size) in rev-vdW-DF2, 0.50 (55%) in r²SCAN+rVV10, 0.35 (39%) in optB88-vdW and 0.16 (18%) in RPBE. On average rev-vdW-DF2 put the 7 from the gas 0.56 eV (77%) too low, the 5 splittings on the surface 0.29 eV (31%) too low and the 3 recombinations 0.28 eV (22%) too high. In rev-vdW-DF2, 29 differences between them of over 0.2 eV (0.87 on average) were 58% off, and 86% had the right sign. So rev-vdW-DF2 missed our pass mark (0.2 eV and 25%, with differences under 50% off and 85% right in sign). RPBE met it. Trends between faces are barely tested. No measured case had a halogen, a precursor or a large ligand, or was on Mo or a silicide.", "A random 162 steps were searched again on PET-MAD alone, about three times as hard and from another seed. In rev-vdW-DF2 its top was over 0.1 eV lower (about 14% of a typical barrier) in 24, and that much higher in 11. Only 10 of the lower ones were converged saddles that lead to the products, and those were at most 0.5 eV lower.", "As a test of the program alone, VASP made r²SCAN+rVV10 single points on the same structures for 1099 steps of smaller fragments without spin. Its barriers differed from our DFT code's by a mean 0.004 eV (0.6% of their mean size), and by at most 0.03."], "outcome": "The top is a saddle that was converged on DFT's forces, with a negative curvature along its mode. DFT relaxations from its two sides gave the structures before and after it. Those could stop at 0.05 eV/Å, so either may be a shelf and no true minimum.", "top_above_the_reactants_eV": {"rev-vdW-DF2": 1.22, "r²SCAN+rVV10": 1.33, "optB88-vdW": 1.31, "RPBE": 1.44, "range": "0.22 eV, 17% of their mean size (0.11 eV without RPBE)"}, "top_above_the_free_molecule_eV": {"rev-vdW-DF2": -0.16, "r²SCAN+rVV10": -0.14, "optB88-vdW": -0.1, "RPBE": 0.66, "range": "0.82 eV, 309% of their mean size (0.06 eV without RPBE)", "signs": "differ, but only by RPBE's"}, "reaction_energy_eV": {"rev-vdW-DF2": 0.6, "r²SCAN+rVV10": 0.63, "optB88-vdW": 0.68, "RPBE": 0.95, "range": "0.35 eV, 49% of their mean size (0.08 eV without RPBE)", "signs": "agree"}, "rates": {"about": "By transition-state theory, at kT/h over the highest in free energy of the top and the two sides, with no tunnelling, diffusion or count of equivalent paths. Where two fragments meet, a constant is per site, and is to be multiplied by both coverages. The adsorbate's atoms vibrate harmonically on a rigid slab, with imaginary modes and those under 50 cm⁻¹ raised to that, which understates the entropy of what is loosely bound.", "°C": [200, 300, 400], "forward": {"rev-vdW-DF2_zero_point_change_to_the_top_eV": -0.18, "rev-vdW-DF2_prefactor_over_the_top_at_300_°C_per_s": "1.1e+12", "log10_rate_constant_per_s": {"rev-vdW-DF2": [0.9, 2.9, 4.3], "r²SCAN+rVV10": [-0.2, 1.9, 3.5], "optB88-vdW": [0.0, 2.1, 3.7], "RPBE": [-1.4, 0.9, 2.6], "range": [2.3, 2.0, 1.7], "range_without_RPBE": [1.1, 1.0, 0.8]}}, "backward": {"rev-vdW-DF2_zero_point_change_to_the_top_eV": -0.03, "rev-vdW-DF2_prefactor_over_the_top_at_300_°C_per_s": "2.0e+13", "log10_rate_constant_per_s": {"rev-vdW-DF2": [6.9, 8.1, 8.9], "r²SCAN+rVV10": [6.1, 7.4, 8.3], "optB88-vdW": [6.8, 8.0, 8.8], "RPBE": [8.3, 9.2, 9.9], "range": [2.2, 1.8, 1.6], "range_without_RPBE": [0.8, 0.7, 0.6]}}, "from_the_gas": {"about": "Of an ideal gas that is trapped at every collision, and then either leaves or takes this step, on 15 sites a nm².", "collisions_per_site_and_s_at_10_Pa": [14000.0, 13000.0, 12000.0], "log10_chance_per_collision": {"rev-vdW-DF2": [-1.8, -2.2, -2.4], "r²SCAN+rVV10": [-2.0, -2.3, -2.5], "optB88-vdW": [-2.4, -2.7, -2.8], "RPBE": [-10.5, -9.3, -8.5], "range": [8.7, 7.1, 6.1], "range_without_RPBE": [0.6, 0.5, 0.4]}}}, "in_rev-vdW-DF2": {"apart": {"CH3NH2*": "N to 1 Ti", "CH2NH2*": "C to 1 Si; H to 1 Ti; N to 1 Ti", "H*": "H to 1 Si and 2 Ti"}, "along_the_path": {"before": {"eV_against_the_top_on_the_structures_mesh": -1.2, "parting_C1–H2_Å": 1.1, "bonded": "N to 1 Ti"}, "top": {"eV_against_the_top_on_the_structures_mesh": 0.0, "parting_C1–H2_Å": 1.69, "bonded": "C to 1 Ti; H to 1 Ti; N to 1 Ti"}, "after": {"eV_against_the_top_on_the_structures_mesh": -0.43, "parting_C1–H2_Å": 2.47, "bonded": "C to 2 Ti; H to 2 Ti; N to 1 Ti"}}, "at_the_top": {"bonds_to_the_slab_Å": {"C1–Ti(s)": [2.29], "H2–Ti(s)": [1.81], "N5–Ti(s)": [2.22]}, "own_bonds_Å": {"C1–H3": 1.09, "C1–H4": 1.09, "C1–N5": 1.43, "N5–H6": 1.02, "N5–H7": 1.02}, "bader_charge_e": -0.38, "bader_charges_e": {"C1": 0.15, "H2": -0.29, "H3": 0.04, "H4": 0.05, "N5": -1.11, "H6": 0.4, "H7": 0.39}, "work_function_eV": {"clean": 4.59, "with_it": 3.74}, "d_band_centre_of_the_bonded_atoms_when_clean_eV": 0.99, "largest_move_of_a_slab_atom_Å": 0.3, "wavenumbers_cm-1": "884i 119 140 149 314 410 517 568 735 778 920 1017 1100 1270 1411 1511 1551 3023 3110 3375 3484", "structure_Å": "C1 0.00 0.00 2.00; H2 -0.53 -0.75 0.59; H3 -0.80 -0.55 2.51; H4 1.00 -0.34 2.28; N5 -0.16 1.42 2.00; H6 0.63 1.98 2.31; H7 -1.05 1.78 2.35; Ti(s) -0.05 0.84 -0.13"}}, "notes": ["No barrier was sought between the gas and its adsorbed state."], "run_times": ["a search for a fragment's poses with the learned potential PET-MAD (71 atoms): 167 s on 16 vCPUs (AMD EPYC).", "a search for a step's saddles with the learned potential PET-MAD (71 atoms): 1,379 s on 16 vCPUs (Intel Xeon).", "rev-vdW-DF2 search for a saddle and its ends in our DFT code, with the learned potential PET-MAD choosing the steps (71 atoms): 442 s on 16 vCPUs (AMD EPYC).", "rev-vdW-DF2 relaxation of a slab in our DFT code (64 atoms): 52 s on 16 vCPUs (Intel Xeon).", "rev-vdW-DF2 single point on a slab in our DFT code, with a search for lower electronic states, 3 runs (64 to 71 atoms): 60 to 227 s each on 16 vCPUs (AMD EPYC, Intel Xeon).", "r²SCAN+rVV10 single point on a slab in our DFT code, with a search for lower electronic states, 2 runs (64 to 71 atoms): 346 to 431 s each on 16 vCPUs (Intel Xeon).", "optB88-vdW single point on a slab in our DFT code, with a search for lower electronic states, 2 runs (64 to 71 atoms): 72 to 120 s each on 16 vCPUs (Intel Xeon).", "RPBE single point on a slab in our DFT code, with a search for lower electronic states, 2 runs (64 to 71 atoms): 32 to 89 s each on 16 vCPUs (Intel Xeon).", "searches for saddles and their ends with a learned potential, and not DFT (71 atoms): 34 s on one shared H100.", "rev-vdW-DF2 force constants of an adsorbate by finite differences in our DFT code, 2 runs (71 atoms): 203 to 365 s each on 16 vCPUs (AMD EPYC, Intel Xeon)."]}